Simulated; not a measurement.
{"formula": "SrIr", "space_group": "P6_3/mmc", "property": "orbital make-up of the electronic states", "method": {"name": "r²SCAN, with Löwdin's projections of the states", "program": "our DFT code", "known_error": "In our tests on 61 crystals, our DFT code and VASP agreed within 0.05 eV on a centre and 1 point on a share nine times in ten, but another choice of orbitals often changes a share by 10 to 60% of itself, and typically moves a centre by 0.1 eV, or by 0.3 for an early metal's d and 0.7 for a metal's p."}, "notes": ["Our DFT code projects the states on free atoms' orbitals, made orthogonal by Löwdin's method, and our own script averages over energy, so counts and shares are approximate.", "A shell's centre is the mean energy of the middle 80% of its filled states, over all its element's atoms, and its marks are the means around their 10% and 90% points. Its count includes its share of the bonds, so a formally empty shell has one too.", "Energies are from the Fermi level, and states are counted down to −12 eV. A shell may have gaps between its marks, so its centre is a mean and needn't be a level. Weight in a distant band can pull a mark far out, and the centre too.", "Densities of states are of both spins, and are converged to about 5%, except beside narrow peaks and in dips. Those at the Fermi level are averaged over about 0.1 eV, so beside a steep edge they take in its tail.", "The rest of the states lies in shells that aren't named, such as most elements' outer s, or in no orbital, as between the atoms. Most metals' empty p shells aren't projected on, so their neighbours' counts and shares take in part of that weight.", "The empty d shell of Sr is projected on for the shares, and not for the counts.", "The d shell of Sr is wide enough to take in part of the neighbours' states, so its weight at the Fermi level can be too high.", "These states are calculated without spin–orbit coupling, which would split Ir 5d."], "structure": {"cell": {"a": 5.133, "c": 4.816}, "sites": [["Sr", "2c", "1/3", "2/3", 0.25], ["Ir", "2a", 0, 0, 0]], "relaxed_in": "r²SCAN", "starting_structure": "a calculated one from the Alexandria database"}, "values": {"filled_shells": {"Ir 5d": {"electrons_per_atom": 8.3, "centre_eV": -2.38, "lower_mark_eV": -4.4, "upper_mark_eV": -1.0}}, "states_at_the_fermi_level_per_eV_per_atom": 0.26, "mean_states_per_eV_per_atom_in_ranges_from_the_fermi_level": {"−1.5 to 0 eV": 0.96, "−0.3 to 0 eV": 0.28, "0 to 0.3 eV": 0.28, "0 to 1.5 eV": 0.54}, "shares_at_the_fermi_level_percent": {"Ir 5d": 55, "Sr 4d": 24, "the rest": 20}, "states_at_the_fermi_level_per_eV_per_atom_of_its_element": {"Sr 4d": 0.13, "Ir 5d": 0.29}}, "ground_state": {"method": "r²SCAN", "program": "our DFT code", "energy_above_hull_meV_per_atom": 0, "magnetic_order": "none"}, "notes_on_the_results": {"notes": ["Within 1.5 eV of the Fermi level the density of states, per eV and atom and averaged over about 0.1 eV, is highest (1.97) at −1.35 eV. It stays above half of that from −2.78 to −0.88 eV, which reaches beyond those 1.5 eV. Within 1.5 eV of the Fermi level it is lowest (0.26) at the Fermi level."]}, "run_times": {"this_property": ["Our DFT code, r²SCAN single point with density of states, 2 runs (4 atoms, 8×8×8 k-mesh, 3,150-point k-mesh for the density of states): 24 to 26 s each on 4 vCPUs (AMD EPYC).", "Of these, the runs added for the analysis of the shells (methods run: r²SCAN) used 96 vCPU-seconds.", "Of these, the runs added for the analysis of the Fermi level (methods run: r²SCAN) used 1.7 vCPU-minutes.", "A calculation may also rest on runs that weren't added for it."]}}